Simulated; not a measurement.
{"formula": "Zn3Al", "space_group": "C2/m", "property": "plasma frequency and Fermi velocity", "method": {"name": "r²SCAN", "program": "The DFT code and BoltzTraP2 26.3.1", "known_error": "In our tests on 28 metals, its plasma frequencies missed the measured ones by 13% in the median and were mostly too high, most of all in the magnets Fe and FeSn, at 1.7 and 2.6 times the measured."}, "notes": ["BoltzTraP2 interpolated the bands from 2471 irreducible k-points. The sums over the Fermi surface are at 300 K, without spin–orbit coupling. The plasma frequency is Drude's, unscreened. All electrons are taken to have one mean free path λ, which isn't calculated. Correlations that make electrons heavier are left out."], "values": {"plasma_frequency_eV": 10.56, "rms_fermi_velocity_1e5_m_per_s": 15.4, "resistivity_times_mean_free_path_1e-16_ohm_m2": 6.99, "lowest_plasma_frequency_eV": 9.87, "highest_plasma_frequency_eV": 11.08, "resistivity_times_mean_free_path_along_best_axis_1e-16_ohm_m2": 6.54, "resistivity_times_mean_free_path_along_worst_axis_1e-16_ohm_m2": 7.81}, "structure": {"cell": {"a": 8.865, "b": 2.882, "c": 4.718, "beta": 98.77}, "sites": [["Zn", "2a", 0, 0, 0], ["Zn", "4i", 0.2497, 0, 0.7516], ["Al", "2d", 0, 0.5, 0.5]], "relaxed_in": "r²SCAN", "starting_structure": "a calculated one from the Alexandria database"}, "ground_state": {"method": "r²SCAN", "program": "dft", "energy_above_hull_meV_per_atom": 36, "magnetic_order": "none"}, "notes_on_the_results": {"notes": ["The plasma frequency is 11.08 eV along b, 10.70 at 23° from the normal to the ab plane and 9.87 at 3° from [10−1], with a root mean square of 10.56. On their own k-mesh, these sums have 0.27 states per eV and atom at the Fermi level.", "The resistivity times λ is 6.54 × 10⁻¹⁶ Ω m² along b, 6.76 at 22° from the normal to the ab plane and 7.81 at 4° from [10−1], with a harmonic mean of 6.99."]}, "run_times": {"this_property": ["r²SCAN single point with band energies, 3 runs (4 atoms, 784 k-points): from 13 s to 17 s (both of those: bands at 320 k-points) on 4 vCPUs (AMD EPYC), summing to 44 s.", "r²SCAN single point with band energies, 3 runs (4 atoms, 784 k-points): from 7 s (bands at 1,014 k-points) to 9 s (bands at 1,235 k-points) on 16 vCPUs (AMD EPYC), summing to 25 s.", "BoltzTraP2, band interpolation and Boltzmann transport, 3 runs (4 atoms): from 12 s (3 bands, 348 irreducible k-points) to 34 s (4 bands, 2,471 irreducible k-points) on 4 vCPUs (AMD EPYC), summing to 58 s.", "Together these used 13 vCPU-minutes."]}}